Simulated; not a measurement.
{"series": "exchange with a surface group, as the crystal changes (reaction: Zn(C₂H₅)₂(g) + NH₂* → NH(ZnC₂H₅)* + C₂H₆(g); face: (0001); cover of the other sites: H; other atom's group: H)", "what_changes": "the crystal", "about": "These values are gathered from the members' own records, and the series may have further members that aren't given here. A pair of members is compared in the methods that have both. The methods disagree on it if two put it in opposite orders, each by more than any stated margin, and it's otherwise too close to tell if one is within that margin. Signs are counted likewise. A percentage is null where the mean size is within the margin. Agreement between methods doesn't show that they're right.", "quantities": [{"quantity": "the adsorption energy, in eV", "methods_and_checks": ["Plane-wave PAW DFT on slabs in the DFT code, with no zero-point terms. A learned potential proposed the structures, r²SCAN+rVV10 converged them, and any other method is a single point on those. This sort of step hasn't been checked against measurements. Where 17 of our saddles' energies from the gas were set against experiments, mostly for small molecules on silicon and metals, r²SCAN+rVV10 was off by 0.38 eV on average (70% of their mean size), and too low in 16. On the same structures the error was 0.30 eV (55%) in rev-vdW-DF2, 0.28 eV (51%) in RPBE. RPBE has no dispersion term, so can put a state that dispersion binds, as it does a large adsorbed molecule, far too high. The methods' agreement is therefore also counted without it."], "members": [{"member": "GaN, at a surface Ga atom, with one top atom in four uncovered", "note": "Its own record lists a doubt. In its adsorbed state a bond of the surface's own has already changed. Its path starts with one bond already parted, for which no saddle was located. Its barrier is out of a deeper well, in which a ligand has passed to the surface.", "r²SCAN+rVV10": -0.79, "HSE06-D3(BJ)": -0.87, "rev-vdW-DF2": -0.47, "RPBE": 0.56, "ωB97M-V": -0.8}, {"member": "InN, at a surface In atom, with one top atom in four uncovered", "note": "Its own record lists a doubt. Its path starts with one bond already parted, for which no saddle was located. Its barrier is out of a deeper well, in which a ligand has passed to the surface.", "r²SCAN+rVV10": -1.2, "HSE06-D3(BJ)": -1.27, "rev-vdW-DF2": -0.89, "RPBE": 0.1}], "agreement": {"margin": 0.03, "all methods but RPBE": {"on_each_member's_sign": {"agree": 2, "disagree": 0}, "on_each_pair's_order": {"agree": 1, "disagree": 0}}, "all methods": {"on_each_member's_sign": {"agree": 0, "disagree": 2}, "on_each_pair's_order": {"agree": 1, "disagree": 0}}, "HSE06-D3(BJ) against r²SCAN+rVV10": {"on_each_member's_sign": {"agree": 2, "disagree": 0}, "on_each_pair's_order": {"agree": 1, "disagree": 0}, "mean_difference": -0.075, "mean_absolute_difference_as_percent_of_the_mean_size": 7.5, "mean_absolute_difference_in_changes_between_members_as_percent_of_their_mean_size": 2.4}, "rev-vdW-DF2 against r²SCAN+rVV10": {"on_each_member's_sign": {"agree": 2, "disagree": 0}, "on_each_pair's_order": {"agree": 1, "disagree": 0}, "mean_difference": 0.315, "mean_absolute_difference_as_percent_of_the_mean_size": 31.7, "mean_absolute_difference_in_changes_between_members_as_percent_of_their_mean_size": 2.4}, "RPBE against r²SCAN+rVV10": {"on_each_member's_sign": {"agree": 0, "disagree": 2}, "on_each_pair's_order": {"agree": 1, "disagree": 0}, "mean_difference": 1.33, "mean_absolute_difference_as_percent_of_the_mean_size": 133.2, "mean_absolute_difference_in_changes_between_members_as_percent_of_their_mean_size": 12.2}}}, {"quantity": "the reaction energy, in eV", "methods_and_checks": ["Plane-wave PAW DFT on slabs in the DFT code, with no zero-point terms. A learned potential proposed the structures, r²SCAN+rVV10 converged them, and any other method is a single point on those. This sort of step hasn't been checked against measurements. Where 17 of our saddles' energies from the gas were set against experiments, mostly for small molecules on silicon and metals, r²SCAN+rVV10 was off by 0.38 eV on average (70% of their mean size), and too low in 16. On the same structures the error was 0.30 eV (55%) in rev-vdW-DF2, 0.28 eV (51%) in RPBE. RPBE has no dispersion term, so can put a state that dispersion binds, as it does a large adsorbed molecule, far too high. The methods' agreement is therefore also counted without it."], "members": [{"member": "GaN, at a surface Ga atom, with one top atom in four uncovered", "note": "Its own record lists a doubt. Its barrier is out of a deeper well, in which a ligand has passed to the surface.", "r²SCAN+rVV10": -1.13, "HSE06-D3(BJ)": -1.19, "rev-vdW-DF2": -0.99, "RPBE": -0.68, "ωB97M-V": -1.05}, {"member": "InN, at a surface In atom, with one top atom in four uncovered", "note": "Its own record lists a doubt. Its barrier is out of a deeper well, in which a ligand has passed to the surface.", "r²SCAN+rVV10": -1.11, "HSE06-D3(BJ)": -1.13, "rev-vdW-DF2": -0.96, "RPBE": -0.66}], "agreement": {"margin": 0.03, "all methods but RPBE": {"on_each_member's_sign": {"agree": 2, "disagree": 0}, "on_each_pair's_order": {"agree": 0, "disagree": 0, "too_close_to_tell": 1}}, "all methods": {"on_each_member's_sign": {"agree": 2, "disagree": 0}, "on_each_pair's_order": {"agree": 0, "disagree": 0, "too_close_to_tell": 1}}, "HSE06-D3(BJ) against r²SCAN+rVV10": {"on_each_member's_sign": {"agree": 2, "disagree": 0}, "on_each_pair's_order": {"agree": 0, "disagree": 0, "too_close_to_tell": 1}, "mean_difference": -0.04, "mean_absolute_difference_as_percent_of_the_mean_size": 3.6, "mean_absolute_difference_in_changes_between_members_as_percent_of_their_mean_size": null}, "rev-vdW-DF2 against r²SCAN+rVV10": {"on_each_member's_sign": {"agree": 2, "disagree": 0}, "on_each_pair's_order": {"agree": 0, "disagree": 0, "too_close_to_tell": 1}, "mean_difference": 0.145, "mean_absolute_difference_as_percent_of_the_mean_size": 12.9, "mean_absolute_difference_in_changes_between_members_as_percent_of_their_mean_size": null}, "RPBE against r²SCAN+rVV10": {"on_each_member's_sign": {"agree": 2, "disagree": 0}, "on_each_pair's_order": {"agree": 0, "disagree": 0, "too_close_to_tell": 1}, "mean_difference": 0.45, "mean_absolute_difference_as_percent_of_the_mean_size": 40.2, "mean_absolute_difference_in_changes_between_members_as_percent_of_their_mean_size": null}}}]}